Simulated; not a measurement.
{"formula": "Co3PdGa4", "space_group": "Pmmm", "property": "magnetic ground state among collinear orders", "method": {"name": "r²SCAN", "program": "dft", "known_error": "On metals of V to Ni other than oxides and halides in our tests, it told rightly whether a magnet has a net moment or is an antiferromagnet in 82 of 96, made strong magnets' net moments 14% too large on average, and gave moments to 13 of 22 that have no magnetic order. Its competing phases and elements may have used any of our builds. Put on one zero, their energies agreed within 0.13 meV per atom in nine of ten, but about one magnetic run in fifty ended in another state."}, "notes": ["The moments are spins alone, and a site's is that within a sphere whose radius is about 0.4 of its atom's shortest bond.", "A label such as Co1 counts that element's sites, in the structure's order.", "r²SCAN puts the magnetic metals Cr, Fe and Co too low in energy beside many of their compounds, so one that has been made can seem unstable, most of all where that element is among its competing phases.", "Plain r²SCAN's moments in the antiferromagnetic metals that we tested were about right where the measured ones are large, but 1 to 2 μB too high where those are about 2 μB or less. Plain r²SCAN also gives moments, small or large, to many metals that have no magnetic order."], "caution": "Some of these results are doubtful; see the notes after them.", "structure": {"cell": {"a": 2.87, "b": 4.182, "c": 8.347}, "sites": [["Co", "1a", 0, 0, 0], ["Co", "2r", 0, 0.5, 0.2507], ["Pd", "1c", 0, 0, 0.5], ["Ga", "1f", 0.5, 0.5, 0], ["Ga", "1h", 0.5, 0.5, 0.5], ["Ga", "2s", 0.5, 0, 0.2348]], "relaxed_in": "r²SCAN", "starting_structure": "a calculated one from the Alexandria database"}, "values": {"magnetic_order": "antiferromagnetic", "kind_of_order_is_decided_in_this_method": false, "net_moment_μB_per_formula_unit": 0.0, "site_moments_μB": {"Co1": [0.84, -0.84], "Co2": [1.14, -1.14], "Pd": [0.09, -0.09]}, "list_of_orders": [{"order": "parallel spins", "energy_meV_per_magnetic_atom": 0}, {"order": "spins opposed in half of the Co1–Co2 pairs at 2.91 Å, none of the Co1–Co1 pairs at 2.95 Å, none of the Co2–Co2 pairs at 2.95 Å and all at 4.10 Å", "energy_meV_per_magnetic_atom": 2.2}, {"order": "the ground state's order (spins opposed in none of the Co1–Co2 pairs at 2.91 Å, all of the Co1–Co1 pairs at 2.95 Å, all of the Co2–Co2 pairs at 2.95 Å and none at 4.10 Å)", "energy_meV_per_magnetic_atom": 10.4}, {"order": "spins opposed in all of the Co1–Co2 pairs at 2.91 Å, none of the Co1–Co1 pairs at 2.95 Å, none of the Co2–Co2 pairs at 2.95 Å and none at 4.10 Å", "energy_meV_per_magnetic_atom": 18.8}]}, "ground_state": {"method": "r²SCAN", "program": "dft", "energy_above_hull_meV_per_atom": 55}, "notes_on_the_results": {"notes": ["By their coarse meshes of k-points, the list's energies can be several meV off.", "The magnetic order is undecided, since the lowest states are too close to rank with confidence. One of them has a net moment of 2.3 μB per formula unit, and the values are for another. Spins are opposed in all of the Co1–Co1 pairs at 2.87 Å and in all of the Co2–Co2 pairs at 2.87 Å. The spins form alternating (100) layers, 2.9 Å apart.", "This is the lowest state found from 17 collinear starts. The list's distances and energies, per Co, are from rougher runs with fewer k-points, on the structure relaxed from parallel spins. With the two compared states relaxed and with the full k-points, this state lies 3.3 meV per Co below parallel spins. The list leaves out further states, from +13.3 up.", "This order ends lower than in the list, after a relaxation that strains the crystal by up to 2.8%."]}}